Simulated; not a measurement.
{"formula": "CoSi(BO3)2", "space_group": "R-3", "property": "effective masses", "method": {"name": "r²SCAN+U without spin–orbit coupling or phonons, as the bare bands' conductivity masses, averaged over each edge's carriers at 300 K", "program": "The DFT code and BoltzTraP2 26.3.1"}, "notes": ["A carrier's mass is the harmonic mean over directions.", "The distance to the next band is the least at one k-point, among the states within 0.1 eV of the edge.", "A density-of-states mass is that of one band with both spins which would hold as many carriers.", "The moments are held in their order, which a real crystal may have lost at 300 K. Another order, even of nearly the same energy, can halve or double a heavy mass.", "These masses can depend strongly on the U, and with the same U two codes differed by a quarter in one of our tests. Real carriers in such a crystal may hop as small polarons, which are left out.", "Coordinates of k are in the reciprocal axes of the conventional cell.", "The remaining notes are on the crystal's structure and ground state.", "In our tests on oxides, the gap in r²SCAN with a U missed measured ones by 0.5 eV on average, and was about as often too wide as too narrow.", "r²SCAN+U can choose the wrong magnetic order, or give one to a crystal that really has none."], "caution": "Some of these results are doubtful; see the notes after them.", "structure": {"cell": {"a": 4.502, "c": 14.082}, "sites": [["Co", "3a", 0, 0, 0], ["Si", "3b", 0, 0, 0.5], ["B", "6c", 0, 0, 0.2392], ["O", "18f", 0.0378, 0.3226, 0.241]], "relaxed_in": "r²SCAN+U (U = 2.3 eV on Co)", "starting_structure": "a guess, made by putting other elements into a structure that a learned potential had relaxed, and scaling its cell"}, "values": {"electron_mass_mₑ": 25, "electron_masses_by_direction_mₑ": {"in the ab plane": 20, "along c": 48}, "electron_density_of_states_mass_mₑ": 23, "effective_density_of_conduction_states_at_300_K_per_cm3": 2.7e+21, "conduction_bottom_at": "zone-boundary point k = (0, 0.5, 1)", "distance_to_the_next_conduction_band_of_its_spin_eV": 1.03, "distance_to_the_conduction_bottom_of_the_other_spin_eV": 2.26, "hole_mass_mₑ": 8.2, "hole_masses_by_direction_mₑ": {"in the ab plane": 7.5, "along c": 10}, "hole_density_of_states_mass_mₑ": 13, "effective_density_of_valence_states_at_300_K_per_cm3": 1.1e+21, "valence_top_at": "near k = (0.24, −0.13, 1.11)", "distance_to_the_next_valence_band_of_its_spin_eV": 0.0, "distance_to_the_valence_top_of_the_other_spin_eV": 0.18}, "ground_state": {"method": "r²SCAN+U", "program": "dft", "energy_above_hull_meV_per_atom": 75, "magnetic_order": "ferromagnetic", "kind_of_order_is_decided_in_this_method": false}, "notes_on_the_results": {"notes": ["The remaining notes are on the crystal's structure and ground state.", "The magnetic order is undecided, since the lowest states are too close to rank with confidence.", "The gap depends on the order: in r²SCAN+U and on the same k-points, another state, with opposed spins and no net moment, has a gap that is 0.06 eV wider."], "on_the_method": {"known_error": "We have no test on magnets or on bands as narrow as its electrons' and holes', whose masses depend strongly on the functional and the U, and whose real carriers often hop as small polarons."}}, "run_times": {"this_property": ["r²SCAN+U single point with band energies, 5 runs (10 atoms, 8×8×8 k-mesh, spin-polarised): from 10 s (bands at 309 k-points) to 22 s (bands at 320 k-points) on 16 vCPUs (AMD EPYC), summing to 75 s.", "r²SCAN+U single point with band energies (10 atoms, 8×8×8 k-mesh, bands at 2 k-points, spin-polarised): 14 s on 4 vCPUs (AMD EPYC).", "BoltzTraP2, band interpolation and Boltzmann transport (10 atoms, 5 bands, 535 irreducible k-points): 11 s on 4 vCPUs (AMD EPYC).", "Together these used 22 vCPU-minutes."]}}